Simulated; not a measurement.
{"formula": "La2NiPdZn4", "space_group": "Amm2", "property": "Bader charges", "method": {"name": "r²SCAN, with Bader's analysis of the density", "program": "our DFT code", "known_error": "In our tests on over 100 crystals, our DFT code's and VASP's mean charges of an element differed by 0.01 e in the median, and by about 0.3 e at most, in perchlorates, where our DFT code's match a calculation with all the electrons."}, "notes": ["Sites are numbered by element in the order of the structure's list, and are given only where an element's atoms differ by 0.05 e or more.", "A Bader charge is not an oxidation state: in a salt it's usually smaller, and in an alloy it also counts how the atoms share the space.", "Our own script averages the atoms' charges, and gives any maximum of the density on a bond between two like atoms of a non-metal or metalloid to those atoms.", "Electrons between the atoms, as in an electride, count as an atom's unless the density has a maximum there."], "values": {"mean_charges_e": {"La": 1.37, "Ni": -0.72, "Pd": -1.03, "Zn": -0.25}, "charges_of_unlike_sites_e": {"La1": 1.33, "La2": 1.42}, "mean_basin_volumes_Å3": {"La": 22.4, "Ni": 16.4, "Pd": 21.0, "Zn": 18.0}}, "structure": {"cell": {"a": 7.471, "b": 4.175, "c": 9.885}, "sites": [["La", "2a", 0, 0, 0], ["La", "2b", 0.5, 0, 0.1182], ["Ni", "2a", 0, 0, 0.2688], ["Pd", "2b", 0.5, 0, 0.84], ["Zn", "4c", 0.1849, 0, 0.7142], ["Zn", "4c", 0.2934, 0, 0.3973]], "relaxed_in": "r²SCAN", "starting_structure": "a calculated one from the Open Quantum Materials Database"}, "ground_state": {"method": "r²SCAN", "program": "our DFT code", "energy_above_hull_meV_per_atom": 6, "magnetic_order": "none"}, "run_times": {"this_property": ["Our DFT code, r²SCAN single point with Bader charges (8 atoms, 600 k-points): 46 s on 4 vCPUs (AMD EPYC)."]}}